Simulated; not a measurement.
{"formula": "Ba4B11O20F", "space_group": "Cmc2_1", "property": "an insulator's band gap by Slater's half-occupation idea, a semilocal stand-in for GW", "method": {"name": "the DFT-1/2 method, starting from the crystal as relaxed in r²SCAN", "program": "VASP 6.6.1; Quantum ESPRESSO 7.5 for the free atoms' tabulated potentials", "run_in": "PBEsol-1/2", "in_general": "Ferreira, Marques and Teles's method (2008) adds to PBEsol the change in an atom's potential on losing half an electron, cut off to give the widest gap. It is self-consistent, without spin–orbit coupling. Against Tran and Blaha's measured gaps (2017), ours average 0.3 eV too wide for 32 semiconductors (at worst 1.0), and too narrow for five wide-gap oxides (0.5), seven wide-gap halides (1.0), and copper(I) oxide and halides (0.9). Quantum ESPRESSO's atomic code gives that change in the potential, and VASP the levels. Our own scripts trim the change, add it to the PAW data, choose the shells and radii, and find the band edges.", "caveats": ["Its base functional and its rule for d shells were kept here partly because the alternatives overshot measured gaps further, and this crystal may have been among those compared."]}, "structure": {"cell": {"a": 18.841, "b": 10.727, "c": 8.648}, "sites": [["Ba", "4a", 0, 0.0845, 0], ["Ba", "4a", 0, 0.3283, 0.3689], ["Ba", "8b", 0.1728, 0.2519, 0.7037], ["B", "4a", 0, 0.3279, 0.7795], ["B", "8b", 0.0652, 0.4167, 0.0112], ["B", "8b", 0.148, 0.2536, 0.1033], ["B", "8b", 0.1627, 0.0993, 0.3143], ["B", "8b", 0.1798, 0.032, 0.0493], ["B", "8b", 0.19, 0.4671, 0.0295], ["O", "4a", 0, 0.2421, 0.6663], ["O", "4a", 0, 0.4761, 0.0544], ["O", "8b", 0.063, 0.369, 0.8481], ["O", "8b", 0.08, 0.3129, 0.1144], ["O", "8b", 0.1224, 0.4878, 0.5188], ["O", "8b", 0.1425, 0.1435, 0.0029], ["O", "8b", 0.1535, 0.0794, 0.4688], ["O", "8b", 0.1652, 0.0014, 0.214], ["O", "8b", 0.1713, 0.2185, 0.262], ["O", "8b", 0.203, 0.3409, 0.0395], ["O", "8b", 0.2434, 0.4471, 0.5291], ["F", "4a", 0, 0.0888, 0.2957]], "relaxed_in": "r²SCAN", "starting_structure": "a measured one from the Crystallography Open Database"}, "values": {"band_gap_in_PBEsol-1/2_in_eV": 7.69, "excess_of_the_least_direct_gap_over_the_band_gap_in_PBEsol-1/2_in_eV": 0}, "notes_on_the_results": {"notes": ["Band gap in PBEsol-1/2, by VASP, on the structure that r²SCAN gave: 7.69 eV, direct, at Γ.", "In plain PBEsol, the valence top's projection on the atoms' orbitals is 97% O p. F 2p held at least a quarter of the top at a later stage, once another shell had been corrected. Half an electron was taken from each of O 2p and F 2p.", "The radii were scanned on a coarser k-mesh, where plain PBEsol gives a gap of 4.97 eV. Each shell was scanned with the other kept shells corrected. With O 2p's potential cut off at 1.26, 1.48 and 1.73 Å, the gap is 7.29, 7.70 and 7.28 eV, against 5.01 without it, so 1.48 Å was taken. With F 2p's potential cut off at 1.11, 1.29 and 1.51 Å, the gap is 7.69, 7.69 and 7.68 eV, against 7.09 without it, so 1.22 Å was taken, at the peak of a curve through those.", "With the correction, the projection is 98% O p at the valence top, and 32% B p, 19% O s, 19% O p and 13% Ba d at the conduction bottom.", "Band gap in r²SCAN itself, by our DFT code in the ground state: 5.59 eV, direct, at Γ."]}, "run_times": {"this_calculation": ["VASP, PBEsol-1/2 ground state and band-edge search, with the coarser runs that choose the correction (72 atoms, 16 k-points): 2.2 h on 16 vCPUs (AMD EPYC)."]}}